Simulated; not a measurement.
{"formula": "TiV6Mo5", "space_group": "Cmmm", "property": "orbital make-up of the electronic states", "method": {"name": "r²SCAN, with Löwdin's projections of the states", "program": "our DFT code", "known_error": "In our tests on 61 crystals, our DFT code and VASP agreed within 0.05 eV on a centre and 1 point on a share nine times in ten, but another choice of orbitals often changes a share by 10 to 60% of itself, and typically moves a centre by 0.1 eV, or by 0.3 for an early metal's d and 0.7 for a metal's p."}, "notes": ["Our DFT code projects the states on free atoms' orbitals, made orthogonal by Löwdin's method, and our own script averages over energy, so counts and shares are approximate.", "A shell's centre is the mean energy of the middle 80% of its filled states, over all its element's atoms, and its marks are the means around their 10% and 90% points. Its count includes its share of the bonds, so a formally empty shell has one too.", "Energies are from the Fermi level, and states are counted down to −17 eV. A shell may have gaps between its marks, so its centre is a mean and needn't be a level. Weight in a distant band can pull a mark far out, and the centre too.", "Densities of states are of both spins, and are converged to about 5%, except beside narrow peaks and in dips. Those at the Fermi level are averaged over about 0.1 eV, so beside a steep edge they take in its tail.", "The rest of the states lies in shells that aren't named, such as most elements' outer s, or in no orbital, as between the atoms. Most metals' empty p shells aren't projected on, so their neighbours' counts and shares take in part of that weight."], "caution": "The crystal's structure or ground state is in some doubt; see the notes after the results.", "structure": {"cell": {"a": 4.329, "b": 13.03, "c": 6.132}, "sites": [["Ti", "2a", 0, 0, 0], ["V", "4l", 0, 0.5, 0.2561], ["V", "8n", 0, 0.1692, 0.2526], ["Mo", "2d", 0, 0, 0.5], ["Mo", "4i", 0, 0.3358, 0], ["Mo", "4j", 0, 0.3331, 0.5]], "relaxed_in": "r²SCAN", "starting_structure": "a calculated one from the Alexandria database"}, "values": {"filled_shells": {"Ti 3d": {"electrons_per_atom": 2.9, "centre_eV": -1.45, "lower_mark_eV": -3.2, "upper_mark_eV": -0.2}, "V 3d": {"electrons_per_atom": 3.9, "centre_eV": -1.54, "lower_mark_eV": -3.4, "upper_mark_eV": -0.3}, "Mo 4d": {"electrons_per_atom": 5.4, "centre_eV": -2.11, "lower_mark_eV": -3.7, "upper_mark_eV": -0.6}}, "states_at_the_fermi_level_per_eV_per_atom": 0.89, "mean_states_per_eV_per_atom_in_ranges_from_the_fermi_level": {"−1.5 to 0 eV": 1.4, "−0.3 to 0 eV": 1.23, "0 to 0.3 eV": 0.79, "0 to 1.5 eV": 0.64}, "shares_at_the_fermi_level_percent": {"V 3d": 50, "Mo 4d": 24, "Ti 3d": 10, "the rest": 17}, "states_at_the_fermi_level_per_eV_per_atom_of_its_element": {"Ti 3d": 1.07, "V 3d": 0.88, "Mo 4d": 0.5}}, "ground_state": {"method": "r²SCAN", "program": "our DFT code", "energy_above_hull_meV_per_atom": 24, "magnetic_order": "ferromagnetic", "kind_of_order_is_decided_in_this_method": false}, "notes_on_the_results": {"notes": ["Within 1.5 eV of the Fermi level the density of states, per eV and atom and averaged over about 0.1 eV, is highest (1.68) at −0.45 eV. It stays above half of that from −2.48 to +0.03 eV, which reaches beyond those 1.5 eV. Within 1.5 eV of the Fermi level it is lowest (0.51) at +1.10 eV.", "The remaining notes are on the crystal's structure and ground state.", "The magnetic order is undecided, since the lowest states are too close to rank with confidence. DFT often gives a metal weak moments that the real one lacks, so this one's may not be real."]}, "run_times": {"this_property": ["Our DFT code, r²SCAN single point with density of states (12 atoms, 486 k-points, 2,816-point k-mesh for the density of states, spin-polarised): 88 s on 16 vCPUs (AMD EPYC)."]}}